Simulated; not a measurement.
{"formula": "BaAs2S4", "space_group": "P2_1/c", "property": "relaxed structure and formation energy", "method": {"name": "r²SCAN+rVV10", "program": "dft"}, "notes": ["A learned potential took the relaxation's first steps, and DFT finished it. No distortion of lower symmetry was looked for, except any that an order of spins or orbitals brings, so the crystal may be unstable against one.", "The hull is built from a list of measured and predicted phases of these elements, in the same method. Most of those were relaxed by a learned potential and then loosely by DFT, which in a few left the potential's cell as it was.", "A label such as Ba1 counts that element's sites, in the structure's order.", "The formation energy is relative to bcc Ba, grey As and orthorhombic S₈.", "The gap in r²SCAN+rVV10 is typically 20 to 30% too narrow, by our tests."], "caution": "Some of these results are doubtful; see the notes after them.", "values": {"formation_energy_eV_per_atom": -0.904, "energy_above_hull_meV_per_atom": 0, "cohesive_energy_eV_per_atom": 3.85, "band_gap_eV": 1.61, "gap_is_direct": false, "least_direct_gap_eV": 1.71, "density_g_per_cm3": 3.97, "volume_Å3_per_atom": 24.82, "magnetic_order": "none", "dimensions_of_bonding": 3, "is_polar": false, "nearest_neighbours_Å": {"As–S": 2.21, "Ba–S": 3.1}, "neighbours": {"Ba1": "9 S (8 at 3.10 to 3.50 and 1 at 3.98 Å)", "Ba2": "9 S at 3.20 to 3.38 Å", "As1": "4 S at 2.26 to 2.66 Å", "As2, As3 and As4": "3 S at 2.21 to 2.34 Å [AsS₃ trigonal pyramid]", "S1": "2 As at 2.21 and 2.66 Å (100° apart) and 2 Ba at 3.15 and 3.50 Å", "S2 and S7": "2 As at 2.26 to 2.52 Å (94 to 109° apart) and 2 Ba at 3.14 to 3.36 Å", "S3": "2 As at 2.30 and 2.35 Å (99° apart) and 1 Ba at 3.98 Å", "S4 and S5": "1 As at 2.25 to 2.27 Å and 4 Ba at 3.21 to 3.32 Å", "S6": "1 As at 2.23 Å and 2 Ba at 3.10 and 3.20 Å", "S8": "2 As at 2.29 and 2.34 Å (102° apart) and 1 Ba at 3.38 Å"}, "shortest_distances_of_other_pairs_Å": {"Ba–As": 3.97}, "lowest_mixture_of_other_formulas": [{"formula": "Ba2As2S5", "space_group": "Pca2_1", "share_of_atoms": 0.643, "formation_energy_eV_per_atom": -1.307, "structure_is_from": "the Materials Project"}, {"formula": "As2S3", "space_group": "P2_1/c", "share_of_atoms": 0.357, "formation_energy_eV_per_atom": -0.172, "structure_is_from": "the Materials Project"}], "energy_above_that_mixture_meV_per_atom": -2}, "structure": {"cell": {"a": 8.817, "b": 8.119, "c": 19.849, "beta": 101.96}, "sites": [["Ba", "4e", 0.0279, 0.055, 0.2989], ["Ba", "4e", 0.4717, 0.5381, 0.1815], ["As", "4e", 0.0315, 0.7028, 0.9772], ["As", "4e", 0.2062, 0.5293, 0.6283], ["As", "4e", 0.3497, 0.1546, 0.4945], ["As", "4e", 0.3682, 0.0057, 0.8801], ["S", "4e", 0.0335, 0.155, 0.1462], ["S", "4e", 0.1253, 0.5021, 0.0734], ["S", "4e", 0.1439, 0.1658, 0.9663], ["S", "4e", 0.2459, 0.677, 0.7274], ["S", "4e", 0.2781, 0.1526, 0.7842], ["S", "4e", 0.2971, 0.5492, 0.9179], ["S", "4e", 0.4284, 0.1359, 0.1523], ["S", "4e", 0.4733, 0.6905, 0.5522]], "relaxed_in": "r²SCAN+rVV10", "before_relaxation": {"source": "a guess, made by putting other elements into another crystal's structure, and relaxing or resizing it with learned potentials", "space_group": "P2_1/c", "cell": {"a": 8.905, "b": 8.176, "c": 20.293, "beta": 100.89}, "sites": [["Ba", "4e", 0.0223, 0.0614, 0.2982], ["Ba", "4e", 0.4747, 0.5457, 0.1842], ["As", "4e", 0.0226, 0.698, 0.9733], ["As", "4e", 0.211, 0.5202, 0.6293], ["As", "4e", 0.3499, 0.1506, 0.4884], ["As", "4e", 0.3679, 0.0006, 0.8782], ["S", "4e", 0.0418, 0.1649, 0.1478], ["S", "4e", 0.1276, 0.5119, 0.0713], ["S", "4e", 0.1477, 0.1677, 0.971], ["S", "4e", 0.245, 0.6669, 0.7259], ["S", "4e", 0.2774, 0.1434, 0.7845], ["S", "4e", 0.2902, 0.542, 0.9112], ["S", "4e", 0.4322, 0.1423, 0.1536], ["S", "4e", 0.4789, 0.6898, 0.5585]]}}, "notes_on_the_results": {"notes": ["Its formula gives only the ratio of its atoms. Judged by their distances, some form As8S16 groups.", "Through its 9 S, each Ba shares faces with 4 Ba, edges with 4 As, and corners with 4 Ba and 5 As. Through its 3 to 4 S, each As shares edges with 2 Ba and 0 to 1 As, and corners with 0 to 4 Ba and 2 As (As–S–As 99 to 109°).", "Learned potentials relaxed some other structures of this formula and put them higher, and DFT didn't calculate them, so one may still be lower. The nearest is in space group Cc, and is estimated to lie about 55 meV per atom higher.", "The relaxed crystal is itself among the listed phases, one built by analogy with a form of BaSb₂S₄.", "No moments survive from a start with parallel spins.", "The band gap is indirect, from the zone-boundary point k = (0.5, 0, 0) to a point near k = (0, 0.4, 0). The least direct gap lies at a point near k = (0.5, 0.07, 0). Here k is in the reciprocal axes of the conventional cell."], "on_the_method": {"known_error": "On compounds with a large volume per atom in our tests, it missed measured formation enthalpies by 0.06 eV per atom and volumes by 1.7% on average. Its competing phases and elements may have used any of our builds. Put on one zero, their energies agreed within 0.13 meV per atom in nine of ten, but about one magnetic run in fifty ended in another state."}}, "run_times": {"relaxation_and_ground_state": ["The learned potential PET-MAD, first guess at the structure, which DFT may not use (56 atoms): 17 s on 4 vCPUs (AMD EPYC).", "r²SCAN+rVV10 single point, 2 runs (56 atoms): 23 s (9 k-points, spin-polarised) and 26 s (32 k-points) on 16 vCPUs (AMD EPYC).", "r²SCAN+rVV10 relaxation (56 atoms, 9 k-points, 9 steps): 30 s on 16 vCPUs (AMD EPYC).", "r²SCAN+rVV10 single point with band energies, 3 runs (56 atoms, 9 k-points): from 31 s (bands at 26 k-points) to 43 s (bands at 42 k-points) on 16 vCPUs (AMD EPYC), summing to 1.9 min.", "Together these used 53 vCPU-minutes."]}}